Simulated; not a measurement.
{"material": "Zn(0001) on TiSi₂(010) (C54 structure)", "family": "metal films on silicides and a germanide", "design": {"metal": "Zn(0001)", "substrate": "TiSi2(010)"}, "interface": "Zn(0001) on TiSi₂(010) (C54 structure)", "metal_structure": "hcp", "model": "A clean film on a clean face, at 0 K. It is strained to a common cell with at least six of its atoms to a layer, and never to a smaller one or a multiple of that, even where the two lattices match, so it usually meets the face at many different sites. The work of adhesion is the work to part them, or twice the metal's surface energy if that is less. The contact angle follows from it by the Young–Dupré equation.", "method": "r²SCAN+rVV10 with PAW at 450 eV, in the DFT code. The learned potential PET-MAD searched for the face's reconstruction and the film's placing, and DFT relaxed the lowest that it found, with the ceramic's lower half held and the film's outer layers rigid. There is no dipole correction. The metal's surface energy is for the film's own strain, by r²SCAN+rVV10, with its own PAW datasets and a smooth cutoff centred on 360 eV. The crystal was strained in the plane as the film is, and its planes' spacing was relaxed. A slab of eight such planes, with one cell in the plane and so no room to reconstruct, was relaxed, and counted from that crystal. With no strain that method gives 0.58 J/m², against 0.58 at 450 eV in the DFT code. Each material's crystal, the ceramic's surface energy and an insulator's band edges were calculated once beforehand, and aren't among this design's timed runs. The crystals and edges are from the DFT code, and a surface energy whose method isn't given above is from the DFT code.", "check_against_measurements": {"summary": "No measurement of wetting was found for these crystals, so the values are unchecked. On insulating oxides and halides, the same method's changes were 0.73 J/m² off, against 0.84 for predicting none.", "properties": {}}, "caution": "Some of these results are doubtful; see the notes after them.", "work_of_adhesion_J_per_m2": 1.32, "work_to_part_J_per_m2": 2.04, "work_to_part_before_sides_relax_J_per_m2": 2.81, "work_to_part_by_PET_MAD_J_per_m2": 1.76, "given_back_as_sides_relax_J_per_m2": {"film": 0.65, "ceramic": 0.12}, "contact_angle_degrees": 0, "metal_surface_energy_J_per_m2": 0.66, "ceramic_surface_energy_mean_of_both_faces_J_per_m2": 2.17, "first_layer_above_highest_ceramic_atom_angstrom": 1.57, "first_layer_to_nearest_ceramic_atom": {"Zn–Si": {"least_angstrom": 2.42, "mean_angstrom": 2.57, "film_atoms": 13, "film_atoms_near_the_least": 12, "near_means_within_angstrom": 0.35}, "Zn–Ti": {"least_angstrom": 2.66, "mean_angstrom": 2.84, "film_atoms": 13, "film_atoms_near_the_least": 12, "near_means_within_angstrom": 0.35}}, "in_the_top_angstrom_of_a_cell_of_the_bare_face": "1 Si and 1 Ti", "area_angstrom2": 81.2, "film_principal_strains": [0.0417, 0.011], "angle_as_laid_between_film_shortest_in_plane_bond_and_face_shortest_repeat_degrees": 14.3, "k_mesh": [3, 3, 1], "crystals": ["TiSi₂ is indexed in Fddd, with a = 4.771 Å, b = 8.210 Å, c = 8.514 Å, as DFT relaxed it. It started from the Crystallography Open Database's entry 1532210, which PET-MAD relaxed first."], "structure_relaxed_by_PET_MAD": {"cell_angstrom": [[9.541, 0.0, 0.0], [-4.771, 8.514, 0.0], [0.0, 0.0, 27.06]], "elements": ["Si", "Si", "Si", "Si", "Ti", "Ti", "Ti", "Ti", "Si", "Si", "Si", "Si", "Si", "Si", "Si", "Si", "Ti", "Ti", "Ti", "Ti", "Si", "Si", "Si", "Si", "Si", "Si", "Si", "Si", "Ti", "Ti", "Ti", "Ti", "Si", "Si", "Si", "Si", "Si", "Si", "Si", "Si", "Ti", "Ti", "Ti", "Ti", "Si", "Si", "Si", "Si", "Zn", "Zn", "Zn", "Zn", "Zn", "Zn", "Zn", "Zn", "Zn", "Zn", "Zn", "Zn", "Zn", "Zn", "Zn", "Zn", "Zn", "Zn", "Zn", "Zn", "Zn", "Zn", "Zn", "Zn", "Zn", "Zn", "Zn", "Zn", "Zn", "Zn", "Zn", "Zn", "Zn", "Zn", "Zn", "Zn", "Zn", "Zn", "Zn", "Zn", "Zn", "Zn", "Zn", "Zn", "Zn", "Zn", "Zn", "Zn", "Zn", "Zn", "Zn", "Zn"], "positions_angstrom": [[-2.183, 8.292, 5.5], [0.202, 4.036, 5.5], [2.588, 8.292, 5.5], [4.973, 4.036, 5.5], [8.311, 2.076, 6.058], [5.926, 6.332, 6.058], [3.541, 2.076, 6.058], [1.155, 6.332, 6.058], [0.06, 0.004, 6.697], [-2.326, 4.261, 6.697], [4.83, 0.004, 6.697], [2.445, 4.261, 6.697], [1.152, 2.168, 7.199], [-1.233, 6.425, 7.199], [5.923, 2.168, 7.199], [3.538, 6.425, 7.199], [2.358, 0.022, 8.166], [-0.028, 4.279, 8.166], [7.128, 0.022, 8.166], [4.743, 4.279, 8.166], [-1.193, 2.128, 8.786], [-3.578, 6.386, 8.786], [3.578, 2.128, 8.786], [1.193, 6.386, 8.786], [9.524, 0.004, 9.359], [7.137, 4.261, 9.347], [4.749, 0.002, 9.361], [2.367, 4.261, 9.35], [1.175, 2.142, 10.099], [-1.219, 6.393, 10.092], [5.953, 2.133, 10.083], [3.564, 6.392, 10.096], [2.354, 0.009, 10.99], [-0.019, 4.269, 10.967], [7.152, 0.004, 10.97], [4.757, 4.261, 10.947], [-1.199, 2.14, 11.323], [-3.608, 6.389, 11.355], [3.569, 2.143, 11.348], [1.173, 6.382, 11.324], [4.765, 8.561, 12.29], [7.123, 4.236, 12.16], [-0.027, 8.488, 12.172], [2.391, 4.296, 12.167], [1.188, 2.22, 12.731], [-1.224, 6.375, 12.726], [5.973, 2.053, 12.693], [3.589, 6.404, 12.728], [1.268, 14.557, 13.938], [3.514, 10.849, 13.871], [3.495, 13.299, 14.667], [4.349, 7.555, 14.918], [5.492, 9.811, 14.983], [5.959, 12.395, 14.711], [10.633, 6.256, 13.89], [7.19, 8.437, 13.733], [8.402, 10.782, 13.934], [8.451, 13.285, 14.612], [9.55, 8.509, 14.86], [1.181, 12.025, 14.666], [2.328, 8.537, 13.742], [2.12, 12.474, 17.006], [3.856, 10.509, 16.839], [4.662, 13.185, 16.926], [0.262, 14.336, 16.717], [5.743, 8.392, 17.021], [6.485, 11.163, 16.961], [7.204, 13.815, 16.88], [7.6, 6.588, 16.577], [8.231, 9.19, 16.909], [9.039, 11.728, 16.69], [10.136, 7.216, 16.954], [10.892, 9.873, 16.761], [3.079, 7.922, 17.02], [1.685, 13.996, 19.19], [3.52, 12.031, 19.19], [4.254, 14.651, 19.19], [4.621, 7.447, 19.19], [5.355, 10.067, 19.19], [6.089, 12.686, 19.19], [11.593, 6.792, 19.19], [7.19, 8.102, 19.19], [7.924, 10.722, 19.19], [8.658, 13.341, 19.19], [9.758, 8.757, 19.19], [0.951, 11.376, 19.19], [2.786, 9.412, 19.19], [2.052, 12.468, 21.56], [3.887, 10.503, 21.56], [4.621, 13.123, 21.56], [0.217, 14.433, 21.56], [5.722, 8.538, 21.56], [6.456, 11.158, 21.56], [7.19, 13.778, 21.56], [7.557, 6.574, 21.56], [8.291, 9.193, 21.56], [9.024, 11.813, 21.56], [10.125, 7.229, 21.56], [10.859, 9.848, 21.56], [3.153, 7.884, 21.56]]}, "structure_relaxed_by_DFT": {"cell_angstrom": [[9.541, 0.0, 0.0], [-4.771, 8.514, 0.0], [0.0, 0.0, 27.06]], "elements": ["Si", "Si", "Si", "Si", "Ti", "Ti", "Ti", "Ti", "Si", "Si", "Si", "Si", "Si", "Si", "Si", "Si", "Ti", "Ti", "Ti", "Ti", "Si", "Si", "Si", "Si", "Si", "Si", "Si", "Si", "Ti", "Ti", "Ti", "Ti", "Si", "Si", "Si", "Si", "Si", "Si", "Si", "Si", "Ti", "Ti", "Ti", "Ti", "Si", "Si", "Si", "Si", "Zn", "Zn", "Zn", "Zn", "Zn", "Zn", "Zn", "Zn", "Zn", "Zn", "Zn", "Zn", "Zn", "Zn", "Zn", "Zn", "Zn", "Zn", "Zn", "Zn", "Zn", "Zn", "Zn", "Zn", "Zn", "Zn", "Zn", "Zn", "Zn", "Zn", "Zn", "Zn", "Zn", "Zn", "Zn", "Zn", "Zn", "Zn", "Zn", "Zn", "Zn", "Zn", "Zn", "Zn", "Zn", "Zn", "Zn", "Zn", "Zn", "Zn", "Zn", "Zn"], "positions_angstrom": [[-2.183, 8.292, 5.5], [0.202, 4.036, 5.5], [2.588, 8.292, 5.5], [4.973, 4.036, 5.5], [8.311, 2.076, 6.058], [5.926, 6.332, 6.058], [3.541, 2.076, 6.058], [1.155, 6.332, 6.058], [0.06, 0.004, 6.697], [-2.326, 4.261, 6.697], [4.83, 0.004, 6.697], [2.445, 4.261, 6.697], [1.152, 2.168, 7.199], [-1.233, 6.425, 7.199], [5.923, 2.168, 7.199], [3.538, 6.425, 7.199], [2.358, 0.022, 8.166], [-0.028, 4.279, 8.166], [7.128, 0.022, 8.166], [4.743, 4.279, 8.166], [-1.193, 2.128, 8.786], [-3.578, 6.386, 8.786], [3.578, 2.128, 8.786], [1.193, 6.386, 8.786], [9.534, 0.005, 9.418], [7.144, 4.261, 9.393], [4.756, -0.0, 9.406], [2.379, 4.264, 9.397], [1.186, 2.144, 10.097], [-1.216, 6.394, 10.116], [5.957, 2.124, 10.104], [3.573, 6.387, 10.108], [2.358, 0.013, 10.97], [-0.007, 4.271, 10.922], [7.164, 0.004, 10.96], [4.768, 4.261, 10.884], [-1.196, 2.145, 11.369], [-3.606, 6.386, 11.407], [3.565, 2.146, 11.412], [1.184, 6.386, 11.371], [4.786, 8.577, 12.282], [7.127, 4.236, 12.174], [-0.027, 8.488, 12.179], [2.41, 4.316, 12.176], [1.184, 2.257, 12.746], [-1.189, 6.361, 12.778], [5.997, 2.027, 12.751], [3.506, 6.481, 12.781], [1.258, 14.552, 13.933], [3.505, 10.837, 13.906], [3.468, 13.275, 14.645], [4.478, 7.649, 14.879], [5.555, 9.881, 14.958], [5.964, 12.419, 14.664], [10.642, 6.303, 13.956], [7.193, 8.42, 13.768], [8.39, 10.776, 14.007], [8.456, 13.339, 14.598], [9.554, 8.525, 14.835], [1.134, 12.064, 14.625], [2.35, 8.547, 13.804], [2.114, 12.48, 16.931], [3.835, 10.487, 16.814], [4.627, 13.173, 16.878], [0.232, 14.366, 16.715], [5.734, 8.429, 16.984], [6.466, 11.178, 16.914], [7.169, 13.809, 16.846], [7.578, 6.619, 16.587], [8.23, 9.218, 16.825], [9.046, 11.755, 16.692], [10.106, 7.201, 16.894], [10.884, 9.862, 16.756], [3.05, 7.886, 16.901], [1.678, 13.99, 19.082], [3.513, 12.025, 19.082], [4.247, 14.645, 19.082], [4.614, 7.441, 19.082], [5.348, 10.06, 19.082], [6.082, 12.68, 19.082], [11.587, 6.786, 19.082], [7.183, 8.096, 19.082], [7.917, 10.715, 19.082], [8.651, 13.335, 19.082], [9.752, 8.751, 19.082], [0.944, 11.37, 19.082], [2.779, 9.406, 19.082], [2.045, 12.462, 21.452], [3.88, 10.497, 21.452], [4.614, 13.117, 21.452], [0.21, 14.427, 21.452], [5.715, 8.532, 21.452], [6.449, 11.152, 21.452], [7.183, 13.772, 21.452], [7.55, 6.568, 21.452], [8.284, 9.187, 21.452], [9.018, 11.807, 21.452], [10.119, 7.222, 21.452], [10.853, 9.842, 21.452], [3.146, 7.877, 21.452]]}, "work_of_adhesion_is_capped": "The calculated work to part is larger than the metal's own work of cohesion, so the work of adhesion is the latter. The work to part is the interface's, and a margin of under about 0.1 J/m² doesn't settle which would break first.", "notes_on_the_results": {"warnings": ["The first layer's atoms have moved sideways against one another by 0.7 Å in rms, so that layer has turned or rearranged under the rest of the film, and the results are for that structure. In PET-MAD this placing takes 1.76 J/m² to part, against a median of 1.76 for all 16.", "To fit the cell, the film's area is enlarged by over 5%. The metal's surface energy is that strained film's. The comparison with measurements used unstrained ones, so it doesn't test this one.", "The work to part, the contact angle and any cap on the work of adhesion are the strained film's too. A thick film or a drop would shed the strain, and its values would need a less strained cell."]}, "run_times": ["search of a film's placings with PET-MAD (100 atoms): 247 s on 16 vCPUs (AMD EPYC).", "r²SCAN+rVV10 relaxation of a slab, 5 runs (48 to 100 atoms): 38 to 829 s each on 16 vCPUs (AMD EPYC).", "r²SCAN+rVV10 relaxation of a metal's crystal and slab, 2 runs (2 atoms): 20 to 37 s each on 16 vCPUs (AMD EPYC, Intel Xeon)."]}